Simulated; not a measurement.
{"formula": "Ta3Te4Se2", "space_group": "C2/m", "property": "one free layer's structure and bands, and the energy to peel it off the crystal", "method": {"name": "r²SCAN+rVV10", "program": "dft", "known_error": "Layers with moments or a Hubbard U are all but untested against measurement, and in our tests of r²SCAN+rVV10 on others its exfoliation energies lay within the wide scatter of measurements for three crystals and 35% under the one measurement for a fourth, and of gapless layers only graphene has been compared, whose work function it put 0.3 eV too low."}, "notes": ["The layer's values leave out spin–orbit coupling.", "r²SCAN can give a metal moments that the real one lacks, so the layer's may be false, and so may the bands that it has with them.", "The shortest contact between the crystal's layers is Te–Te.", "The layer was relaxed with about 14 Å of vacuum between its images, keeping its symmetry, and wasn't tested for distortions or unstable vibrations. Its cell is converged to about 0.3% by its stress, with any steps made between relaxations in fixed cells.", "The space group and the ground state are the bulk crystal's, as are the sizes of the errors in the later notes, though their warnings about the method hold for the layer too."], "caution": "Some of these results are doubtful; see the notes after them.", "structure": {"free_layer": {"layer_group_in_its_standard_setting": "c2/m11", "cell": {"a": 3.587, "b": 9.645, "gamma": 100.72}, "columns": ["element", "x", "y", "height_Å"], "atoms": [["Ta", 0.3563, 0.7127, -0.027], ["Ta", 0.0, 0.0, 0.0], ["Ta", 0.6437, 0.2873, 0.027], ["Te", 0.5494, 0.0989, -1.974], ["Te", 0.2257, 0.4514, -1.555], ["Te", 0.7743, 0.5486, 1.555], ["Te", 0.4506, 0.9011, 1.974], ["Se", 0.891, 0.782, -1.688], ["Se", 0.109, 0.218, 1.688]], "relaxed_in": "r²SCAN+rVV10"}, "bulk_crystal": {"cell": {"a": 14.738, "b": 3.61, "c": 9.198, "beta": 111.06}, "sites": [["Ta", "2a", 0, 0, 0], ["Ta", "4i", 0.3606, 0, 0.7136], ["Te", "4i", 0.3003, 0, 0.3754], ["Te", "4i", 0.3543, 0, 1.0004], ["Se", "4i", 0.0229, 0, 0.3038]], "relaxed_in": "r²SCAN+rVV10", "starting_structure": "a calculated one, made by putting other elements into a structure from the Materials Project or the Crystallography Open Database and relaxing it with the learned potential PET-OMat"}}, "values": {"exfoliation_energy_meV_per_Å2": 25.1, "exfoliation_energy_meV_per_atom": 96, "exfoliation_energy_from_a_better_stacking_meV_per_Å2": 25.9, "layer_band_gap_eV": 0.0, "layer_states_at_fermi_level_per_eV_per_atom": 0.45, "layer_work_function_eV": 4.97, "layer_magnetic_order": "ferromagnetic", "layer_net_moment_μB_per_formula_unit": 0.28, "layer_thickness_between_outermost_nuclei_Å": 3.95, "layer_strain_when_freed_percent": {"least": -0.6, "greatest": -0.2}, "layer_spacing_in_the_crystal_Å": 6.66, "shortest_contact_between_layers_Å": 3.56}, "ground_state": {"method": "r²SCAN+rVV10", "program": "dft", "energy_above_hull_meV_per_atom": 9, "magnetic_order": "none"}, "notes_on_the_results": {"notes": ["By an estimate from runs of rigid layers, the crystal would gain 0.8 meV/Å² by sliding its layers to another stacking.", "Unlike the crystal, the free layer has moments, from a start with parallel spins, which alone was tried.", "The remaining notes are on the crystal's structure and ground state.", "Another structure of this formula, one from our own calculations in space group Cm, lies 9 meV per atom below the crystal."]}, "run_times": {"this_property": ["r²SCAN+rVV10 single point, 15 runs (9 atoms): from 12 s (90 k-points, cell with vacuum) to 56 s (900 k-points) on 16 vCPUs (AMD EPYC), summing to 8.7 min.", "r²SCAN+rVV10 relaxation in a fixed cell, 5 runs (9 atoms, 90 k-points, spin-polarised, cell with vacuum): from 32 s (4 steps) to 63 s (5 steps) on 16 vCPUs (AMD EPYC), summing to 3.7 min.", "r²SCAN+rVV10 single point with band energies (9 atoms, 96 k-points, bands at 123 k-points, spin-polarised, cell with vacuum): 36 s on 16 vCPUs (AMD EPYC).", "Together these used 3.5 vCPU-hours."]}}